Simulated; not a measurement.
{"property": "formation energy and charge levels of a defect in a 2D semiconductor or insulator", "host": "monolayer GeSe (puckered)", "formula": "GeSe", "defect": "Sn on a site of Ge beside a vacancy on a site of Se", "symbol": "Sn_Ge–v_Se", "series": ["Atoms on a site of Ge, beside a vacancy on a site of Se, in monolayer GeSe, with what is put in changing", "Monolayers with Sn on the site of a cation beside a vacancy on the site of an anion, with the host changing"], "method": "Plane-wave PAW DFT in our DFT code, on a free-standing monolayer that repeats only in its plane, with no symmetry and no vibrations. r²SCAN+rVV10 made 86 rough relaxations in a cell of 48 sites at one k-point, from different sites, remade bonds, random moves and net spins, and from the lowest neutral shapes among 120 relaxations in a learned potential. The search had no starts from the learned potential PET-MAD. In 3,051 other cases its starts gave a neutral form over 0.1 eV (4% of a typical gap) below the other first starts' in 1.0%, and such a form of another defect in 2.4%. That test covered only neutral states. r²SCAN+rVV10 relaxed the lowest few at each charge in the main cell of 100 sites at Γ, and HSE06, which has no dispersion here, relaxed the lowest few of those, and each charge's shape at the next. r²SCAN+rVV10 also tried HSE06's lowest. rev-vdW-DF2 relaxed only r²SCAN+rVV10's lowest, or failing that HSE06's. Each of these three functionals has its own lattice, which is held. Forces were brought under 0.025 eV/Å. The charges from −2 to +2 were tried. The screened hybrid is a single point on HSE06's structure. It is r²SCAN with a share of exact exchange that follows the sheet's calculated screening, from 8% at short range to 100% at long range. Spin–orbit coupling is only in the values that name it, which are single points with any moment along the normal. Each listed charge's lowest state in the main cell was tested by our DFT code's search for lower electronic states. A charged cell is corrected to a lone defect by our own form of the dielectric-slab correction (after Komsa and others, Phys. Rev. X 4, 031044), with r²SCAN+rVV10's static polarisabilities and the far atoms' potentials. VASP 6.6.1 repeated r²SCAN+rVV10's structures as single points.", "lab_check_and_known_error": "This kind missed its lab check for levels, sites and ionisation energies, and passed it for the type of doping. The levels were measured by tunnelling in Mo and W dichalcogenides on substrates, while these sheets are free, and are themselves uncertain by 0.1 to 0.35 eV. With spin–orbit shifts added, HSE06's one-electron levels missed 21 measured depths by 0.30 eV on average (14% of the gap, against a mark of 10%), mostly by being shallower, and ordered 87% of clearly different pairs rightly. Its charge transition levels missed 12 by 0.29 eV (15%), the screened hybrid's by 0.27 (14%), and both ordered only 55% rightly. HSE06 had the measured type of doping in 24 of 26 cases, and the site, shape or spin in 10 of 14, some of them measured on thicker crystals, and two hosts' ionisation energies missed by 3% on average. Before doubtful measurements were set aside those were 25 of 29, 10 of 15 and, for three hosts, 6%. No formation energy was checked against a measurement. In r²SCAN+rVV10, and mostly in Mo and W dichalcogenides, a cell about twice as large moved formation energies and levels by 0.02 eV on average (under 1% of the mean energy or gap), though a shallow carrier's can move by 0.2. In that functional VASP repeated 49 formation energies to 0.02 eV on average (0.7% of their mean size), and 99 levels to under 0.01 eV (0.3% of the gap). In 59 cases from across this kind, a search with three times the starts found an HSE06 state that was over 0.1 eV lower (4% of a typical gap) at 10 of 195 charges, by up to 0.85 eV, though at none in a Mo or W dichalcogenide.", "definitions": "A defect counts as named while its guests stay near their sites and no other atom leaves its own by most of a bond. Other defects of the same atoms, such as swaps, weren't searched in full. Charge transition levels are thermodynamic, between the lowest shapes and spins found at each charge, and include the weakly screened energy of charging a sheet in vacuum. Of the band gaps, only the screened hybrid's and G₀W₀'s have that energy too, so a level just beyond another method's edge (a negative depth) can be inside a free sheet's gap. The screened hybrid's depths can be a few tenths of an eV too large, as its gap is mostly wider than G₀W₀'s and lacks spin–orbit coupling. A substrate or a dielectric would narrow the gap, and make donors and acceptors shallower. A carrier spreads over the cell if its mean weight on the outer half of the atoms is over 60% of that on all. A charge that is only such a carrier isn't counted, and a method that doesn't hold a charge has no value for its levels. A defect that is positive at mid-gap acts as a donor, and one that is negative as an acceptor, while a neutral one may still be a deep trap. There two charges are given where a level lies within 0.1 eV, and a neutral defect's spread carrier counts as given up. The screening length is 2π times the in-plane polarisability. One-electron levels are Kohn–Sham eigenvalues above that method's valence band, aligned by the far atoms with no charge correction. They're among the ten bands on either side of the last filled one, less those that spread over the cell. Without spin or spin–orbit coupling each holds two electrons. HSE06's solid reservoirs have r²SCAN+rVV10's cells, which are scaled to its own minimum unless they hold layers, chains or molecules. In a limit that is rich in one of the host's elements, the monolayer sets the other's, and no further compound is considered. A method in which the monolayer is unstable against its elements has no such limits. Heights count from the bent sheet, and nearest atoms are in Å from the defect's middle, with z along the normal. Moments are Hirshfeld's. A small v is a vacancy.", "notes": ["Sn_Ge–v_Se(+2) ended with another shape in rev-vdW-DF2 than it started with.", "Sn_Ge–v_Se(+1) ended with another shape in rev-vdW-DF2 than it started with.", "Sn_Ge–v_Se(-2) bends or strains the whole cell, so its energy depends on the cell's size.", "Sn_Ge–v_Se(-2) fits the model of its charge poorly, so its correction is less sure.", "In HSE06 the charge +1 is stable over less than 0.15 eV, which is within the method's error."], "host_values": {"lattice_constants_Å": {"HSE06": [3.798, 4.605], "r²SCAN+rVV10": [3.765, 4.633], "rev-vdW-DF2": [3.96, 4.285]}, "bonds_in_HSE06_Å": {"Ge–Se": [2.52, 2.57]}, "band_gap_eV": {"HSE06": 1.91, "screened hybrid": 2.65, "r²SCAN+rVV10": 1.61, "rev-vdW-DF2": 1.19, "r²SCAN+rVV10 with spin–orbit coupling": 1.57, "G₀W₀ from r²SCAN, on HSE06's structure": 2.65}, "valence_band_from_the_vacuum_eV": {"HSE06": -5.12, "screened hybrid": -5.51, "r²SCAN+rVV10": -4.99, "rev-vdW-DF2": -4.71, "r²SCAN+rVV10 with spin–orbit coupling": -4.97}, "static_screening_length_in_r²SCAN+rVV10_Å": 46.0, "carriers_trapped_by_the_perfect_sheet": {"about": "In the same cells and methods, the sheet with no defect was searched for a pair of holes or of electrons that traps itself, from joined atoms and broken bonds, and in HSE06 for a single carrier, from a few distortions. A positive depth means that they are lower trapped than in the band, and a negative one that the state is metastable. No barrier to trapping was calculated, and none of this was checked against a measurement.", "states": [{"carriers": "an electron", "structure_in_HSE06": "No bond is made or broken. The largest moment is 0.23 μB, on Ge.", "transition": "(0/-1)", "below_the_conduction_band_eV": {"HSE06": -0.34, "screened hybrid": 0.04}}, {"carriers": "two electrons", "structure_in_HSE06": "Of the host's atoms, these have drawn together: Ge–Ge from 3.94 to 2.61 Å, Ge–Se from 3.45 to 2.61 Å and Ge–Se from 3.45 to 2.74 Å. Of the host's atoms, these have drawn apart: Ge–Se from 2.57 to 3.12 Å, Ge–Se from 2.57 to 3.16 Å and Ge–Se from 2.57 to 3.47 Å. The sheet bends by 0.3 Å across the cell.", "transition": "(0/-2)", "below_the_conduction_band_eV": {"HSE06": -0.17, "screened hybrid": 0.22, "r²SCAN+rVV10": -0.33}}]}, "formation_energy_eV_per_formula_unit": {"HSE06": -0.36, "r²SCAN+rVV10": -0.17, "rev-vdW-DF2": -0.29}}, "formation_energy_when_neutral_eV": {"from α-Sn, diamond-structure Ge and solid Se (P3_121)": {"HSE06": 1.44, "r²SCAN+rVV10": 1.34, "rev-vdW-DF2": 1.59, "r²SCAN+rVV10 in VASP": 1.3}, "on the two limits": "They are lower bounds, since a guest's own compounds with the host's elements may form first, which can raise them by several eV.", "Ge-rich, with Sn from α-Sn": {"HSE06": 1.08, "r²SCAN+rVV10": 1.18, "rev-vdW-DF2": 1.29}, "Se-rich, with Sn from α-Sn": {"HSE06": 1.08, "r²SCAN+rVV10": 1.18, "rev-vdW-DF2": 1.29}}, "energy_to_part_it_into_its_two_neutral_defects_eV": {"HSE06": 0.17, "r²SCAN+rVV10": 0.17, "rev-vdW-DF2": 0.07}, "charge_with_the_Fermi_level_at_mid_gap": {"HSE06": "0", "screened hybrid": "0", "r²SCAN+rVV10": "0", "rev-vdW-DF2": "0"}, "charges_stable_within_the_gap": {"HSE06": [1, 0, -2], "screened hybrid": [1, 0, -2]}, "charge_transition_levels": [{"transition": "(+2/+1)", "from_the_vacuum_eV": {"HSE06": -5.47, "screened hybrid": -5.61, "r²SCAN+rVV10": -5.56, "rev-vdW-DF2": -5.15, "r²SCAN+rVV10 with spin–orbit coupling": -5.55, "r²SCAN+rVV10 in VASP": -5.55}, "above_the_valence_band_eV": {"HSE06": -0.35, "screened hybrid": -0.09, "r²SCAN+rVV10": -0.57, "rev-vdW-DF2": -0.43, "r²SCAN+rVV10 with spin–orbit coupling": -0.58}, "below_the_conduction_band_eV": {"HSE06": 2.26, "screened hybrid": 2.75, "r²SCAN+rVV10": 2.17, "rev-vdW-DF2": 1.62, "r²SCAN+rVV10 with spin–orbit coupling": 2.15}}, {"transition": "(+1/0)", "from_the_vacuum_eV": {"HSE06": -5.07, "screened hybrid": -5.12, "r²SCAN+rVV10": -5.15, "rev-vdW-DF2": -4.79, "r²SCAN+rVV10 with spin–orbit coupling": -5.15, "r²SCAN+rVV10 in VASP": -5.15}, "above_the_valence_band_eV": {"HSE06": 0.05, "screened hybrid": 0.39, "r²SCAN+rVV10": -0.16, "rev-vdW-DF2": -0.08, "r²SCAN+rVV10 with spin–orbit coupling": -0.18}, "below_the_conduction_band_eV": {"HSE06": 1.86, "screened hybrid": 2.26, "r²SCAN+rVV10": 1.77, "rev-vdW-DF2": 1.27, "r²SCAN+rVV10 with spin–orbit coupling": 1.75}}, {"transition": "(0/-1)", "from_the_vacuum_eV": {"HSE06": -3.56, "screened hybrid": -3.7, "r²SCAN+rVV10": -3.65, "rev-vdW-DF2": -3.92, "r²SCAN+rVV10 with spin–orbit coupling": -3.66, "r²SCAN+rVV10 in VASP": -3.66}, "above_the_valence_band_eV": {"HSE06": 1.55, "screened hybrid": 1.81, "r²SCAN+rVV10": 1.34, "rev-vdW-DF2": 0.79, "r²SCAN+rVV10 with spin–orbit coupling": 1.31}, "below_the_conduction_band_eV": {"HSE06": 0.35, "screened hybrid": 0.84, "r²SCAN+rVV10": 0.27, "rev-vdW-DF2": 0.4, "r²SCAN+rVV10 with spin–orbit coupling": 0.26}, "notes_on_the_results": {"caution": ["In HSE06 the charge -1 is never the lowest (negative U)."]}}, {"transition": "(-1/-2)", "from_the_vacuum_eV": {"HSE06": -3.65, "screened hybrid": -3.71, "r²SCAN+rVV10": -3.62, "rev-vdW-DF2": -3.58, "r²SCAN+rVV10 with spin–orbit coupling": -3.62, "r²SCAN+rVV10 in VASP": -3.62}, "above_the_valence_band_eV": {"HSE06": 1.46, "screened hybrid": 1.81, "r²SCAN+rVV10": 1.37, "rev-vdW-DF2": 1.13, "r²SCAN+rVV10 with spin–orbit coupling": 1.35}, "below_the_conduction_band_eV": {"HSE06": 0.45, "screened hybrid": 0.85, "r²SCAN+rVV10": 0.24, "rev-vdW-DF2": 0.06, "r²SCAN+rVV10 with spin–orbit coupling": 0.22}, "notes_on_the_results": {"caution": ["In HSE06 the charge -1 is never the lowest (negative U)."]}}, {"transition": "(0/-2)", "from_the_vacuum_eV": {"HSE06": -3.61, "screened hybrid": -3.71, "r²SCAN+rVV10": -3.64, "rev-vdW-DF2": -3.75, "r²SCAN+rVV10 with spin–orbit coupling": -3.64, "r²SCAN+rVV10 in VASP": -3.64}, "above_the_valence_band_eV": {"HSE06": 1.51, "screened hybrid": 1.81, "r²SCAN+rVV10": 1.35, "rev-vdW-DF2": 0.96, "r²SCAN+rVV10 with spin–orbit coupling": 1.33}, "below_the_conduction_band_eV": {"HSE06": 0.4, "screened hybrid": 0.85, "r²SCAN+rVV10": 0.26, "rev-vdW-DF2": 0.23, "r²SCAN+rVV10 with spin–orbit coupling": 0.24}}], "agreement_of_the_methods": "HSE06, r²SCAN+rVV10 and rev-vdW-DF2 agree on the sign of the formation energy from the elements, and span 0.25 eV, or 16% of the largest. HSE06, screened hybrid, r²SCAN+rVV10 and rev-vdW-DF2 agree on its charge at mid-gap. From the vacuum, the 4 functionals' (+2/+1) levels span 0.46 eV, or 24% of HSE06's gap. From the vacuum, the 4 functionals' (+1/0) levels span 0.36 eV, or 19% of HSE06's gap. From the vacuum, the 4 functionals' (0/-1) levels span 0.36 eV, or 19% of HSE06's gap. From the vacuum, the 4 functionals' (-1/-2) levels span 0.13 eV, or 7% of HSE06's gap. From the vacuum, the 4 functionals' (0/-2) levels span 0.14 eV, or 7% of HSE06's gap.", "states": [{"charge": 2, "method": "HSE06", "net_spin_μB": 0, "structure": "One Ge lies 1.24 Å inwards and 0.60 Å sideways from a site of Ge, with 2 Se at 2.44 and 2.48 Å and 2 Ge at 2.57 and 2.70 Å. One Sn lies 0.32 Å outwards and 0.54 Å sideways from a site of Ge, with 3 Se at 2.70, 2.76 and 2.90 Å. A site of Se is empty. The sheet bends by 0.4 Å across the cell.", "Bader_charges_e": ["Ge +0.56", "Sn +0.94"], "one_electron_levels_in_the_gap_eV": {"HSE06": ["1.21: empty, 62% on Ge, 38% on Se", "1.58: empty, 47% on Ge, 30% on Se, 23% on Sn", "1.82: empty, 64% on Ge, 35% on Se"], "r²SCAN+rVV10 with spin–orbit coupling": ["0.71 (×2): empty", "1.17 (×2): empty", "1.45 (×2): empty"]}, "charge_correction_eV": 2.28, "nearest_atoms": ["Ge -0.87 -1.09 -0.14", "Sn 1.61 2.06 1.68", "Ge -1.92 1.22 0.79", "Se 1.27 -2.14 -0.68", "Se 1.42 2.09 -1.02", "Se 3.48 0.04 1.60", "Se -2.23 -2.50 -1.66", "Ge -2.08 -3.17 0.78", "Se 3.34 4.37 1.31", "Se -0.48 4.50 1.05", "Se -3.99 -0.21 0.93", "Ge 3.35 -0.45 -0.85", "Se -2.22 2.13 -1.48", "Ge 1.45 -3.21 1.64", "Ge -4.22 -0.75 -1.55", "Ge 3.38 3.80 -1.19", "Ge 5.48 1.67 1.45"], "next_states_found": [{"higher_by_eV": {"HSE06": 0.14}, "net_spin_μB": 0, "structure": "One Sn lies 0.18 Å outwards and 0.44 Å sideways from a site of Ge, with 3 Se at 2.68, 2.73 and 2.92 Å. A site of Se is empty, and around it Ge–Ge is 4.79 Å, against 3.94 Å in the perfect sheet. The two sites are 2.57 Å apart. Of the host's atoms, these have drawn together: Ge–Se from 3.45 to 2.75 Å."}]}, {"charge": 1, "method": "HSE06", "net_spin_μB": 1, "structure": "One Ge lies 0.76 Å inwards and 0.89 Å sideways from a site of Ge, with 2 Se at 2.48 and 2.52 Å and 1 Ge at 2.72 Å. One Sn lies 0.19 Å outwards and 0.39 Å sideways from a site of Ge, with 3 Se at 2.68, 2.76 and 3.00 Å. A site of Se is empty. The sheet bends by 0.3 Å across the cell.", "largest_moments_μB": ["Ge 0.42", "Ge 0.31"], "Bader_charges_e": ["Ge +0.50", "Sn +0.93"], "one_electron_levels_in_the_gap_eV": {"HSE06": ["1.62: up, empty, 44% on Ge, 30% on Se, 26% on Sn", "0.93: down, empty, 77% on Ge, 20% on Se", "1.66: down, empty, 45% on Ge, 30% on Se, 25% on Sn"], "r²SCAN+rVV10 with spin–orbit coupling": ["0.46: empty", "1.20: empty", "1.27: empty"]}, "charge_correction_eV": 0.57, "nearest_atoms": ["Ge -0.95 -0.14 0.34", "Sn 2.22 0.89 1.41", "Se -3.19 -1.20 0.80", "Se -1.56 1.23 -1.64", "Se 4.16 -1.07 1.30", "Se 2.13 1.07 -1.26", "Ge 0.09 -1.89 -1.46", "Se 4.02 3.27 1.17", "Se 0.23 3.42 0.93", "Ge 2.11 -4.14 1.43", "Se -3.45 3.37 0.98", "Se 2.08 -3.29 -0.97", "Ge -1.56 -4.14 1.07", "Ge -5.17 0.55 1.03", "Ge -3.47 -1.95 -1.60", "Ge 4.07 -1.61 -1.16", "Ge 4.11 2.78 -1.32", "Ge 0.35 2.93 -1.56"], "next_states_found": [{"higher_by_eV": {"HSE06": 0.06}, "net_spin_μB": 1, "structure": "One Ge lies 1.40 Å inwards and 0.54 Å sideways from a site of Ge, with 2 Se at 2.48 Å and 2 Ge at 2.72 and 2.81 Å. One Sn lies 0.27 Å outwards and 0.51 Å sideways from a site of Ge, with 3 Se at 2.69, 2.75 and 2.93 Å. A site of Se is empty. The sheet bends by 0.3 Å across the cell."}]}, {"charge": 0, "method": "HSE06", "net_spin_μB": 0, "structure": "One Ge lies 0.92 Å inwards and 1.23 Å sideways from a site of Se, with 2 Se at 2.49 and 2.55 Å, 1 Ge at 2.61 Å and 1 Sn at 2.90 Å. One Sn lies 0.28 Å outwards and 0.70 Å sideways from a site of Ge, with 3 Se at 2.71, 3.05 and 3.07 Å and 1 Ge at 2.90 Å. A site of Ge is empty, and around it Se–Se is 3.78 Å, against 3.79 Å in the perfect sheet. The sheet bends by 0.4 Å across the cell.", "Bader_charges_e": ["Ge +0.26", "Sn +0.80"], "one_electron_levels_in_the_gap_eV": {"HSE06": ["0.04: filled, 50% on Ge, 38% on Se, 12% on Sn", "1.84: empty, 65% on Ge, 32% on Se", "1.88: empty, 56% on Ge, 36% on Se, 9% on Sn"], "r²SCAN+rVV10 with spin–orbit coupling": ["0.04 (×2): filled", "1.49 (×2): empty", "1.54 (×2): empty"]}, "nearest_atoms": ["Ge -0.59 -0.37 -0.10", "Sn 1.64 0.79 1.35", "Se -2.90 -1.09 0.71", "Se 4.04 -1.06 1.11", "Se -1.36 1.35 -1.73", "Ge 0.18 -1.91 -2.07", "Se 2.23 1.28 -1.25", "Se 0.40 3.54 0.81", "Ge 2.16 -3.92 1.19", "Se -3.31 3.45 0.97", "Se 4.19 3.49 1.09", "Ge -1.42 -3.95 0.79", "Ge -3.33 -1.83 -1.68", "Ge -4.97 0.63 0.97", "Ge 5.99 0.59 1.24", "Se 2.16 -3.28 -1.24", "Se -1.56 -3.70 -1.73", "Ge 4.09 -1.55 -1.33"], "next_states_found": [{"higher_by_eV": {"HSE06": 0.38}, "net_spin_μB": 0, "structure": "One Ge lies 0.73 Å inwards and 0.46 Å sideways from a site of Se, with 2 Se at 2.50 and 2.64 Å, 1 Ge at 2.60 Å and 1 Sn at 2.72 Å. One Sn lies 0.64 Å outwards and 0.15 Å sideways from a site of Ge, with 2 Se at 2.70 and 2.82 Å and 1 Ge at 2.72 Å. A site of Ge is empty, and around it Se–Se is 3.80 Å, against 3.80 Å in the perfect sheet. The sheet bends by 0.5 Å across the cell."}]}, {"charge": -1, "method": "HSE06", "net_spin_μB": 1, "structure": "One Ge lies 0.37 Å inwards and 0.54 Å sideways from a site of Se, with 1 Se at 2.55 Å, 1 Ge at 2.59 Å and 1 Sn at 2.77 Å. One Sn lies 0.45 Å outwards and 0.23 Å sideways from a site of Ge, with 2 Se at 2.71 and 2.76 Å and 1 Ge at 2.77 Å. A site of Ge is empty, and around it Se–Se is 3.75 Å, against 3.80 Å in the perfect sheet. The sheet bends by 0.3 Å across the cell.", "largest_moments_μB": ["Ge 0.28", "Ge 0.12", "Ge 0.09", "Se 0.06", "Ge 0.06", "Se 0.06"], "Bader_charges_e": ["Ge -0.00", "Sn +0.66"], "one_electron_levels_in_the_gap_eV": {"HSE06": ["0.00: up, filled, 45% on Se, 44% on Ge, 12% on Sn", "0.43: up, filled, 56% on Ge, 42% on Se", "0.12: down, filled, 53% on Ge, 28% on Se, 19% on Sn", "1.05: down, empty, 65% on Ge, 31% on Se"], "r²SCAN+rVV10 with spin–orbit coupling": ["0.04: filled", "0.11: filled", "0.40: filled", "0.78: empty"]}, "charge_correction_eV": 0.58, "nearest_atoms": ["Ge -0.46 -0.65 0.80", "Sn 1.14 1.36 1.84", "Ge -2.38 1.08 0.85", "Se 0.96 -2.00 -0.82", "Se 1.21 2.07 -0.82", "Se 3.34 -0.19 1.49", "Se -2.65 -2.79 -1.44", "Ge 1.17 -2.97 1.49", "Ge -2.44 -2.84 1.01", "Se -2.54 2.11 -1.39", "Se -0.74 4.44 1.17", "Se 3.13 4.50 1.28", "Ge 3.10 -0.58 -0.97", "Ge 3.06 3.81 -1.13", "Se -4.46 -0.34 0.88", "Ge -4.48 -1.06 -1.56", "Ge -0.60 3.80 -1.26"], "next_states_found": [{"higher_by_eV": {"HSE06": 0.08}, "net_spin_μB": 1, "structure": "One Ge lies 0.62 Å inwards and 0.68 Å sideways from a site of Se, with 1 Ge at 2.56 Å, 1 Se at 2.56 Å and 1 Sn at 2.82 Å. One Sn lies 0.24 Å outwards and 0.26 Å sideways from a site of Ge, with 2 Se at 2.72 and 2.84 Å and 1 Ge at 2.82 Å. A site of Ge is empty, and around it Se–Se is 3.96 Å, against 3.79 Å in the perfect sheet. The sheet bends by 0.3 Å across the cell."}, {"higher_by_eV": {"HSE06": 0.12}, "net_spin_μB": 1, "structure": "One Ge lies 0.64 Å inwards and 0.82 Å sideways from a site of Se, with 2 Se at 2.61 and 2.81 Å, 2 Ge at 2.66 and 2.69 Å and 1 Sn at 3.00 Å. One Sn lies 0.13 Å outwards and 0.38 Å sideways from a site of Ge, with 2 Se at 2.70 and 2.72 Å and 1 Ge at 3.00 Å. A site of Ge is empty, and around it Se–Se is 3.55 Å, against 3.80 Å in the perfect sheet. The sheet bends by 0.2 Å across the cell."}]}, {"charge": -2, "method": "HSE06", "net_spin_μB": 0, "structure": "One Ge lies 0.42 Å inwards and 0.58 Å sideways from a site of Se, with 1 Se at 2.57 Å, 3 Ge at 2.59, 2.65 and 2.83 Å and 1 Sn at 2.76 Å. One Sn lies 0.38 Å outwards and 0.27 Å sideways from a site of Ge, with 2 Se at 2.72 and 2.75 Å and 1 Ge at 2.76 Å. A site of Ge is empty, and around it Se–Se is 3.75 Å, against 3.80 Å in the perfect sheet. Of the host's atoms, these have drawn together: Ge–Se from 3.45 to 2.71 Å. Of the host's atoms, these have drawn apart: Ge–Se from 2.57 to 3.10 Å and Ge–Se from 2.57 to 3.40 Å. The sheet bends by 0.2 Å across the cell.", "Bader_charges_e": ["Ge -0.15", "Sn +0.65"], "one_electron_levels_in_the_gap_eV": {"HSE06": ["0.09: filled, 46% on Ge, 35% on Se, 18% on Sn", "0.34: filled, 60% on Ge, 40% on Se"], "r²SCAN+rVV10 with spin–orbit coupling": ["0.12 (×2): filled", "0.34 (×2): filled"]}, "charge_correction_eV": 2.23, "nearest_atoms": ["Ge -0.48 -0.67 0.84", "Sn 1.13 1.36 1.79", "Ge -2.36 1.11 0.97", "Se 1.00 -1.96 -0.83", "Se 1.26 2.12 -0.85", "Ge -2.18 -2.62 1.39", "Se 3.38 -0.14 1.45", "Ge 1.23 -2.82 1.52", "Se -2.65 -2.81 -1.08", "Se -2.52 2.12 -1.30", "Se -0.71 4.46 1.17", "Se 3.16 4.55 1.26", "Ge 3.14 -0.56 -1.01", "Ge 3.09 3.87 -1.15", "Ge -0.60 3.81 -1.26", "Se -4.49 -0.29 0.94", "Ge -4.48 -1.11 -1.43"]}], "lowest_neutral_shapes_of_the_search": [{"method": "r²SCAN+rVV10, roughly, in the small cell", "above_the_lowest_eV": 0.0, "net_spin_μB": 0, "structure": "One Ge lies 0.83 Å inwards and 1.21 Å sideways from a site of Se, with 2 Se at 2.50 and 2.56 Å, 1 Ge at 2.60 Å and 1 Sn at 2.91 Å. One Sn lies 0.30 Å outwards and 0.62 Å sideways from a site of Ge, with 3 Se at 2.72, 3.05 and 3.07 Å and 1 Ge at 2.91 Å. A site of Ge is empty, and around it Se–Se is 3.75 Å, against 3.78 Å in the perfect sheet. The sheet bends by 0.2 Å across the cell."}, {"method": "r²SCAN+rVV10, roughly, in the small cell", "above_the_lowest_eV": 0.29, "net_spin_μB": 0, "structure": "One Sn lies 0.63 Å sideways from a site of Ge, with 2 Se at 2.70 and 2.80 Å and 1 Ge at 3.02 Å. A site of Se is empty, and around it Ge–Ge is 3.16 Å, against 3.95 Å in the perfect sheet. The two sites are 2.56 Å apart."}, {"method": "r²SCAN+rVV10, roughly, in the small cell", "above_the_lowest_eV": 0.33, "net_spin_μB": 0, "structure": "One Ge lies 1.57 Å inwards and 0.53 Å sideways from a site of Ge, with 2 Se at 2.50 and 2.55 Å and 3 Ge at 2.65, 2.72 and 2.84 Å. One Sn lies 0.15 Å outwards and 0.48 Å sideways from a site of Ge, with 3 Se at 2.68, 2.76 and 2.96 Å. A site of Se is empty. The sheet bends by 0.2 Å across the cell."}, {"method": "r²SCAN+rVV10, roughly, in the small cell", "above_the_lowest_eV": 0.92, "net_spin_μB": 2, "structure": "One Ge lies 1.50 Å inwards and 0.46 Å sideways from a site of Ge, with 2 Se at 2.51 and 2.53 Å and 2 Ge at 2.61 and 2.80 Å. One Sn lies 0.20 Å outwards and 0.23 Å sideways from a site of Ge, with 2 Se at 2.72 and 2.79 Å. A site of Se is empty."}], "run_times": ["r²SCAN+rVV10 single point in our DFT code (48 atoms): 20 s on 4 vCPUs (AMD EPYC).", "r²SCAN+rVV10 rough relaxations of the search, up to eight in turn, in our DFT code, 17 runs (47 atoms): 93 to 1,609 s each on 4 vCPUs (AMD EPYC 9755).", "relaxations with a learned potential, and not DFT (47 atoms): 3 s on one shared H100.", "r²SCAN+rVV10 single point in our DFT code, 7 runs (99 to 100 atoms): 39 to 228 s each on 16 vCPUs (AMD EPYC, AMD EPYC 9755).", "r²SCAN+rVV10 relaxation in our DFT code, 12 runs (99 atoms): 185 to 501 s each on 16 vCPUs (AMD EPYC 9755, Intel Xeon 6975P-C).", "HSE06 single point in our DFT code (100 atoms): 10 s on one H200.", "HSE06 relaxation in our DFT code, 20 runs (99 atoms): 14 to 45 s each on one H100.", "HSE06 search for a lower electronic state in our DFT code, 7 runs (99 atoms): 32 to 43 s each on one H100.", "r²SCAN+rVV10 search for a lower electronic state in our DFT code, 6 runs (99 atoms): 323 to 459 s each on 16 vCPUs (AMD EPYC 9755).", "screened hybrid single point in our DFT code (100 atoms): 30 s on one H200.", "screened hybrid single point with a search for a lower electronic state in our DFT code, 5 runs (99 atoms): 45 to 116 s each on one H100.", "rev-vdW-DF2 single point in our DFT code (100 atoms): 35 s on 16 vCPUs (AMD EPYC).", "rev-vdW-DF2 relaxation with a search for a lower electronic state in our DFT code, 5 runs (99 atoms): 118 to 547 s each on 16 vCPUs (AMD EPYC 9755, Intel Xeon 6975P-C).", "r²SCAN+rVV10 spin–orbit single point in our DFT code (100 atoms): 13 s on one H200.", "r²SCAN+rVV10 spin–orbit single point with a search for a lower electronic state in our DFT code, 5 runs (99 atoms): 13 to 39 s each on one H100."]}